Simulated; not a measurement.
{"step": "CHNH2* → CHNH* + H*", "face": "TiSi(210)", "about": "Part of a network of reactions for the thermal atomic layer deposition of TiSi on itself. The slab was cut from the crystal at rev-vdW-DF2's lattice (a = 6.520, b = 3.632, c = 4.994 Å), and is 8.2 Å thick, with its lowest 56% of atoms held and Si outermost. In rev-vdW-DF2 it had the lowest surface energy of 38 endings of 9 low-index faces that aren't polar, each in its smallest cell, at chemical potentials midway between those of the film's equilibria with its two neighbouring solids. In rev-vdW-DF2's tests of this slab with Cl, CO and an adatom, a finer k-mesh than the energies' moved an energy of adsorption by up to 0.005 eV (0.3%), a wider cell (where the site was the same) by 0.006 eV (0.4%), and more held layers by 0.03 eV (1.6%), where the percentages are of those energies' mean size.", "method": "Plane-wave PAW DFT in our DFT code. rev-vdW-DF2 made the structures and vibrations, from starts that learned potentials proposed, and r²SCAN+rVV10, optB88-vdW and RPBE are single points on those structures. optB88-vdW is close kin to rev-vdW-DF2, so their agreement shows little, and RPBE has no dispersion, so it binds large fragments too weakly. A star marks what is adsorbed. Each fragment is alone in its cell on a clean face, where a film that grows is crowded and rough. Energies are electronic, with no zero-point energy unless they say so. The slab is Ti32Si32, with its lowest 36 atoms held, in a cell of 0.97 nm² by 25 Å, with a dipole correction. Its k-mesh is 2×2 shifted for structures and 3×3 shifted for energies, which are extrapolated from a Gaussian smearing of 0.2 eV. Each energy had a search for lower electronic states. rev-vdW-DF2's also tested for a magnet, and the other methods have spin only where it found one. Wavenumbers are with the slab held still, so by the reduced mass the stretch of a bond to one of its atoms is too low, by up to about half where that atom is much the lighter. Reactants and products are each at their lowest found, and apart, from runs that aren't among those timed here. Atoms count as bonded within 1.22 times the sum of their covalent radii plus 0.1 Å, and hollows of different stacking aren't told apart.", "search": "The learned potential PET-MAD began 18 scans and 40 guesses with the bonds half made, and refined the lowest, which it also tried at 24 other places. Another learned potential climbed from 32 copies of the lowest tops. DFT tried 3 of the lowest paths, and a lower one may exist. Moves between sites and conformers are taken to be faster than the step. One calculator jumped between all these structures, which is the likely cause of any warning on its trajectory's energy.", "known_errors": ["Against 15 barriers of small molecules on Ru, Rh, Ir and NiAl, derived from measurements (three are those of functionals that match molecular beams, one of them RPBE), the mean absolute error was 0.41 eV (46% of the mean size) in rev-vdW-DF2, 0.50 (55%) in r²SCAN+rVV10, 0.35 (39%) in optB88-vdW and 0.16 (18%) in RPBE. On average rev-vdW-DF2 put the 7 from the gas 0.56 eV (77%) too low, the 5 splittings on the surface 0.29 eV (31%) too low and the 3 recombinations 0.28 eV (22%) too high. In rev-vdW-DF2, 29 differences between them of over 0.2 eV (0.87 on average) were 58% off, and 86% had the right sign. So rev-vdW-DF2 missed our pass mark (0.2 eV and 25%, with differences under 50% off and 85% right in sign). RPBE met it. Trends between faces are barely tested. No measured case had a halogen, a precursor or a large ligand, or was on Mo or a silicide.", "A random 162 steps were searched again on PET-MAD alone, about three times as hard and from another seed. In rev-vdW-DF2 its top was over 0.1 eV lower (about 14% of a typical barrier) in 24, and that much higher in 11. Only 10 of the lower ones were converged saddles that lead to the products, and those were at most 0.5 eV lower.", "As a test of the program alone, VASP made r²SCAN+rVV10 single points on the same structures for 1099 steps of smaller fragments without spin. Its barriers differed from our DFT code's by a mean 0.004 eV (0.6% of their mean size), and by at most 0.03."], "outcome": "The top is a saddle that was converged on DFT's forces, with a negative curvature along its mode. DFT relaxations from its two sides gave the structures before and after it. Those could stop at 0.05 eV/Å, so either may be a shelf and no true minimum.", "top_above_the_reactants_eV": {"rev-vdW-DF2": 1.25, "r²SCAN+rVV10": 1.36, "optB88-vdW": 1.29, "RPBE": 1.32, "range": "0.11 eV, 8% of their mean size (0.11 eV without RPBE)"}, "reaction_energy_eV": {"rev-vdW-DF2": 0.27, "r²SCAN+rVV10": 0.32, "optB88-vdW": 0.24, "RPBE": 0.38, "range": "0.14 eV, 46% of their mean size (0.08 eV without RPBE)", "signs": "agree"}, "rates": {"about": "By transition-state theory, at kT/h over the highest in free energy of the top and the two sides, with no tunnelling, diffusion or count of equivalent paths. Where two fragments meet, a constant is per site, and is to be multiplied by both coverages. The adsorbate's atoms vibrate harmonically on a rigid slab, with imaginary modes and those under 50 cm⁻¹ raised to that, which understates the entropy of what is loosely bound.", "°C": [200, 300, 400], "forward": {"rev-vdW-DF2_zero_point_change_to_the_top_eV": -0.21, "rev-vdW-DF2_prefactor_over_the_top_at_300_°C_per_s": "9.7e+12", "log10_rate_constant_per_s": {"rev-vdW-DF2": [1.8, 3.8, 5.3], "r²SCAN+rVV10": [0.6, 2.8, 4.4], "optB88-vdW": [1.4, 3.5, 5.0], "RPBE": [1.1, 3.2, 4.8], "range": [1.2, 1.0, 0.9], "range_without_RPBE": [1.2, 1.0, 0.9]}}, "backward": {"rev-vdW-DF2_zero_point_change_to_the_top_eV": -0.07, "rev-vdW-DF2_prefactor_over_the_top_at_300_°C_per_s": "1.5e+13", "log10_rate_constant_per_s": {"rev-vdW-DF2": [3.4, 5.2, 6.4], "r²SCAN+rVV10": [2.8, 4.7, 6.0], "optB88-vdW": [2.7, 4.6, 5.9], "RPBE": [3.9, 5.6, 6.8], "range": [1.2, 1.0, 0.9], "range_without_RPBE": [0.7, 0.6, 0.5]}}}, "in_rev-vdW-DF2": {"apart": {"CHNH2*": "C to 1 Si and 2 Ti; N to 1 Ti", "CHNH*": "C to 1 Si and 1 Ti; N to 2 Ti", "H*": "H to 1 Si and 2 Ti"}, "along_the_path": {"before": {"eV_against_the_top_on_the_structures_mesh": -1.25, "parting_N3–H4_Å": 1.02, "bonded": "C to 1 Si and 2 Ti; N to 1 Ti"}, "top": {"eV_against_the_top_on_the_structures_mesh": 0.0, "parting_N3–H4_Å": 1.48, "bonded": "C to 1 Si and 2 Ti; N to 1 Ti; H to 1 Ti"}, "after": {"eV_against_the_top_on_the_structures_mesh": -0.7, "parting_N3–H4_Å": 2.43, "bonded": "C to 1 Si and 2 Ti; N to 1 Ti; H to 1 Si and 2 Ti"}}, "at_the_top": {"bonds_to_the_slab_Å": {"C1–Si(s)": [1.9], "C1–Ti(s)": [2.28, 2.38], "N3–Ti(s)": [2.0], "H4–Ti(s)": [1.83]}, "own_bonds_Å": {"C1–H2": 1.12, "C1–N3": 1.4, "N3–H5": 1.02}, "bader_charge_e": -1.34, "bader_charges_e": {"C1": -0.61, "H2": 0.01, "N3": -1.06, "H4": -0.07, "H5": 0.4}, "work_function_eV": {"clean": 4.59, "with_it": 4.12}, "d_band_centre_of_the_bonded_atoms_when_clean_eV": 1.05, "largest_move_of_a_slab_atom_Å": 0.2, "wavenumbers_cm-1": "1153i 186 281 335 379 501 667 679 695 1058 1090 1224 1523 2733 3438", "structure_Å": "C1 0.00 0.00 1.03; H2 0.78 -0.73 1.36; N3 -1.29 -0.12 1.56; H4 -2.07 -1.18 0.88; H5 -1.42 -0.47 2.51; Ti(s) 1.05 -1.08 -0.81; Ti(s) -1.80 0.15 -0.36; Si(s) 0.40 1.62 0.12"}}, "run_times": ["a search for a fragment's poses with the learned potential PET-MAD (69 atoms): 128 s on 16 vCPUs (AMD EPYC).", "a search for a step's saddles with the learned potential PET-MAD (69 atoms): 435 s on 16 vCPUs (Intel Xeon).", "rev-vdW-DF2 search for a saddle and its ends in our DFT code, with the learned potential PET-MAD choosing the steps (69 atoms): 515 s on 16 vCPUs (Intel Xeon).", "rev-vdW-DF2 relaxation of a slab in our DFT code (64 atoms): 52 s on 16 vCPUs (Intel Xeon).", "rev-vdW-DF2 single point on a slab in our DFT code, with a search for lower electronic states, 3 runs (64 to 69 atoms): 60 to 227 s each on 16 vCPUs (AMD EPYC, Intel Xeon).", "r²SCAN+rVV10 single point on a slab in our DFT code, with a search for lower electronic states, 2 runs (64 to 69 atoms): 172 to 346 s each on 16 vCPUs (Intel Xeon).", "optB88-vdW single point on a slab in our DFT code, with a search for lower electronic states, 2 runs (64 to 69 atoms): 30 to 72 s each on 16 vCPUs (AMD EPYC, Intel Xeon).", "RPBE single point on a slab in our DFT code, with a search for lower electronic states, 2 runs (64 to 69 atoms): 24 to 32 s each on 16 vCPUs (AMD EPYC, Intel Xeon).", "searches for saddles and their ends with a learned potential, and not DFT (69 atoms): 25 s on one shared H100.", "rev-vdW-DF2 force constants of an adsorbate by finite differences in our DFT code (69 atoms): 265 s on 16 vCPUs (AMD EPYC)."]}